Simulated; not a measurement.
{"formula": "In3UI7", "space_group": "P1", "property": "magnetic ground state among collinear orders", "method": {"name": "r²SCAN+U (U = 1 eV on uranium)", "program": "dft", "known_error": "On oxides and halides of Ce and uranium we have tested it on only two measured magnets, which are too few to give its error."}, "notes": ["The moments are spins alone, and a site's is that within a sphere whose radius is about 0.4 of its atom's shortest bond.", "A label such as I5 counts that element's sites, in the structure's order.", "The values with spin–orbit coupling rest on a further run, with no atom moved and the spins started along c. All the others leave it out. A small change in an actinide's spin doesn't show that the coupling matters little.", "The moments on uranium are the spins alone, without the orbital moment, which opposes the spin and is usually as large or larger. The real moments on uranium, and their order, may be quite different, or they may vanish.", "In our tests on UO₂, CeO₂ and CeF₃, the gap in r²SCAN+U was about 1 to 3 eV too narrow (against the measured gaps in Chen and Kaltsoyannis, J. Phys. Chem. C 126, 11426, 2022; Lukens et al., Chemical Science, 2023; and Itoh et al., Journal of Luminescence, 2009)."], "caution": "Some of these results are doubtful; see the notes after them.", "structure": {"cell": {"a": 7.534, "b": 8.797, "c": 8.971, "alpha": 110.21, "beta": 104.14, "gamma": 107.31}, "sites": [["In", "1a", 0, 0, 0], ["In", "1a", 0.1649, 0.8119, 0.541], ["In", "1a", 0.5387, 0.3518, 0.1717], ["U", "1a", 0.8383, 0.3987, 0.7094], ["I", "1a", 0.1191, 0.2137, 0.7467], ["I", "1a", 0.2462, 0.7285, 0.8848], ["I", "1a", 0.4467, 0.1141, 0.4069], ["I", "1a", 0.6395, 0.1287, 0.8491], ["I", "1a", 0.6897, 0.6559, 0.6036], ["I", "1a", 0.8106, 0.6377, 0.0577], ["I", "1a", 0.9602, 0.3598, 0.3833]], "relaxed_in": "r²SCAN+U (U = 1 eV on uranium)", "starting_structure": "a calculated one from the Alexandria database"}, "values": {"magnetic_order": "ferromagnetic", "kind_of_order_is_decided_in_this_method": false, "net_moment_μB_per_formula_unit": 2.0, "magnetisation_T": 0.047, "site_moments_μB": {"U": 2.12, "I5": -0.03, "I1": -0.04, "I3": -0.04, "I2": -0.04}, "with_spin_orbit": {"sizes_of_spin_moments_μB": {"U": 1.99}, "net_spin_moment_μB_per_formula_unit": 1.9}, "without_it_on_the_same_k_points": {"sizes_of_spin_moments_μB": {"U": 2.12}, "net_spin_moment_μB_per_formula_unit": 2.0}, "list_of_orders": [{"order": "spins opposed in all of the U–U pairs at 7.53 Å, all at 8.80 Å and none at 8.97 Å", "energy_meV_per_magnetic_atom": -2.4}, {"order": "spins opposed in none of the U–U pairs at 7.53 Å, all at 8.80 Å and none at 8.97 Å", "energy_meV_per_magnetic_atom": -2.3}, {"order": "spins opposed in none of the U–U pairs at 7.53 Å, none at 8.80 Å and all at 8.97 Å", "energy_meV_per_magnetic_atom": -2.3}, {"order": "spins opposed in all of the U–U pairs at 7.53 Å, none at 8.80 Å and none at 8.97 Å", "energy_meV_per_magnetic_atom": -1.7}, {"order": "parallel spins", "energy_meV_per_magnetic_atom": 0}]}, "ground_state": {"method": "r²SCAN+U", "program": "dft", "energy_above_hull_meV_per_atom": 92}, "notes_on_the_results": {"notes": ["By their coarse meshes of k-points, the list's energies can be several meV off.", "The crystal's relaxation moved far from the starting structure.", "The crystal's relaxation began in space group Cm with 11 atoms in the primitive cell, and didn't keep that symmetry.", "The magnetic order is undecided, since the lowest states are too close to rank with confidence. One of them has opposed spins and no net moment, and the values are for another.", "No state is clearly lower than this one, of those found from 13 collinear starts. The list's distances and energies, per U, are from rougher runs with fewer k-points, on the structure relaxed from parallel spins. With the full k-points, and relaxed only where that promised a gain, the best other state lies 0.2 meV per U lower. That is so slight that parallel spins are shown by convention. The list leaves out further states, from −1.7 up.", "The electrons with a U may settle in several states, and this is the lowest that a search found in this cell. The orbitals with a U have less symmetry than the starting structure, and the atoms were free to follow. An order of f orbitals can distort a crystal far more here than it really does."]}}